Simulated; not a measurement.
{"formula": "TlPuSn2I8", "space_group": "P2/m", "property": "electric field gradients and quadrupole couplings", "method": {"name": "r²SCAN+U (U = 1 eV on Pu)", "program": "dft", "known_error": "In our tests on 74 crystals, none a known magnet or with a U, 83 quadrupole couplings lay typically 10% from the measured ones, but small ones can be far off, and in four salts with nearly degenerate d orbitals Fe's Mössbauer splittings were mostly 1.6 to 3 times too large."}, "notes": ["The gradients are for atoms at rest. Vzz is the tensor's principal value of largest size. A coupling is the size of eQVzz/h, for the isotope's tabulated quadrupole moment Q (Stone, IAEA, INDC(NDS)-0833, 2021). A site's number counts its element's sites in the structure's order.", "Spin–orbit coupling is left out, which can move the gradients at and beside Tl, Pu, Sn and I. In our tests it moved some heavy elements' by next to nothing, and Bi's in Bi₂Se₃ by over half.", "We haven't compared a gradient at Tl with measurement, so the known error doesn't cover it.", "The gradients are those of the magnetic state, whose order, uneven filling of the orbitals or slight distortion can give a site a gradient or an asymmetry that the structure's symmetry forbids. Where it makes a site's atoms differ, the largest is given. An NQR line leaves out the hyperfine field of that order, which would split it.", "The remaining notes are on the crystal's structure and ground state.", "r²SCAN+U can choose the wrong magnetic order, or give one to a crystal that really has none."], "caution": "The crystal's structure or ground state is in some doubt; see the notes after the results.", "values": {"sites": {"Tl": {"Vzz_1e21_V_per_m2": 5.08, "asymmetry": 0.77}, "Pu": {"Vzz_1e21_V_per_m2": null}, "Sn": {"Vzz_1e21_V_per_m2": -3.08, "asymmetry": 0.5}, "I1": {"Vzz_1e21_V_per_m2": -31.8, "asymmetry": 0.27, "Vzz_axis": "at 87° to its shortest bond (to Sn)", "isotope": "127I", "quadrupole_coupling_size_MHz": 529, "highest_NQR_line_MHz": 156}, "I2": {"Vzz_1e21_V_per_m2": -26.2, "asymmetry": 0.58, "Vzz_axis": "at 80° to its shortest bond (to Pu)", "isotope": "127I", "quadrupole_coupling_size_MHz": 436, "highest_NQR_line_MHz": 124}, "I3": {"Vzz_1e21_V_per_m2": 24.2, "asymmetry": 0.71, "Vzz_axis": "towards a neighbouring Sn", "isotope": "127I", "quadrupole_coupling_size_MHz": 402, "highest_NQR_line_MHz": 112}}}, "structure": {"cell": {"a": 7.364, "b": 9.44, "c": 7.797, "beta": 90.69}, "sites": [["Tl", "1a", 0, 0, 0], ["Pu", "1b", 0, 0.5, 0], ["Sn", "2l", 0.5, 0.2464, 0.5], ["I", "2m", 0.2667, 0, 0.6367], ["I", "2n", 0.2373, 0.5, 0.6687], ["I", "4o", 0.2568, 0.2714, 0.1583]], "relaxed_in": "r²SCAN+U (U = 1 eV on Pu)", "starting_structure": "a calculated one from the Alexandria database"}, "ground_state": {"method": "r²SCAN+U", "program": "dft", "energy_above_hull_meV_per_atom": 44, "magnetic_order": "ferromagnetic", "kind_of_order_is_decided_in_this_method": false}, "notes_on_the_results": {"notes": ["In 10²¹ V/m², Vzz comes out as +8.59 (asymmetry 0.57) at Pu. That isn't given as a value, since the f shell may be partly filled, and this calculation can't be relied on for which of its orbitals are filled.", "By Löwdin's projections, I1's p orbital along the axis of Vzz holds 1.92 electrons, and the two across it 1.66 each on average; I2's p orbital along the axis of Vzz holds 1.88 electrons, and the two across it 1.70 each on average; I3's p orbital along the axis of Vzz holds 1.63 electrons, and the two across it 1.80 each on average. These counts move charge from anions to cations, so they compare only between sites with like neighbours, and to about 0.03 electron. In our tests such counts followed large changes of a gradient, but not always those of about 10%.", "The remaining notes are on the crystal's structure and ground state.", "The ground state's moments on plutonium are the spins alone, without the orbital moments that spin–orbit coupling brings. The real moments on plutonium, and their order, may be quite different, or they may vanish.", "The magnetic order is undecided, since the lowest states are too close to rank with confidence. The spins lie 7.4 Å or more apart and hardly couple, so they would be paramagnetic at all but the lowest temperatures.", "The gap depends on the order: in r²SCAN+U and on the same k-points, another state, with opposed spins and no net moment, has a gap that is 0.06 eV wider.", "The electrons with a U may settle in several states, and this is the lowest that a search found in this cell."]}, "run_times": {"this_property": ["r²SCAN+U single point with electric field gradients (12 atoms, 72 k-points, spin-polarised): 2.1 min on 16 vCPUs (Intel Xeon).", "r²SCAN+U single point (12 atoms, 72 k-points, spin-polarised): 2.2 min on 16 vCPUs (Intel Xeon).", "Together these used 69 vCPU-minutes."]}}